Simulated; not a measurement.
{"material": "amorphous Nb₂Sr₂O₇ on Si", "family": "amorphous insulators on silicon, germanium and other cubic channels", "design": {"channel": "Si", "host": "Sr", "guest": "Nb", "share": 0.5, "nitrogen": 0}, "what": "one cell of amorphous Nb₂Sr₂O₇", "formula": "Nb18Sr18O63", "method": "Quenched from the melt with the learned potential PET-MAD, which also gave the vibrations, and relaxed with its cell in r²SCAN (our DFT code). The gap with vibrations is from one snapshot, so its difference from the gap at rest is noisy. A gap is at Γ. It passes over one filled level for every 20 anions, and up to as many empty ones that are spread over fewer than ten atoms. Our DFT code is version 0.2.0, and VASP is version 6.6.1, in our patched build r10. PET-MAD gives forces in two ways, as the gradient of its energy and by a quicker direct prediction, which needn't agree with it. This cell was quenched with the gradient, and the glasses in the method's own check against measurements with the direct forces. The optical permittivity is from r²SCAN in VASP.", "check_against_measurements": {"summary": "This method failed its check, against internal photoemission from one group on 12 channels and photoemission from seven groups on silicon. Between channels, a change in the insulator's conduction edge over the channel's valence edge was 0.68 eV off (root mean square), where 0.5 was allowed and predicting no change gives 0.70. A change of insulator was 0.69 eV off for electrons, against 0.64, and 0.87 for holes, against 0.92. Without silica, both were about twice as far off as predicting no change. Against internal photoemission, the conduction edges of insulators other than silica lay 0.5 eV too low on silicon, on average, and 0.5 eV too high on germanium. Barriers for holes were 0.7 eV too high on average, and Al₂O₃'s and HfO₂'s on silicon 0.9 to 2.3 eV too high. Nine of the alloy channels weren't compared, SiGe among them. The channel's gap, which the barrier for electrons subtracts, is unchecked, as are the density, the permittivity and the bonds.", "properties": {}}, "caveats": ["By our own rule, a cell is partly crystallised if its cations' strongest Bragg peak is over half a perfect crystal's. Glassy ones have 0.15 to 0.4 of it, and some lie between.", "The hybrid's gaps of these glasses can miss those of real films by about 2 eV either way. Silica's is 9.9 eV against a measured 8.9 (Afanas'ev and Stesmans, 2000)."], "quench_ps": 14.4, "partly_crystallised": false, "density_g_cm3": 4.221, "optical_permittivity_zz": 3.285, "gap_ev": {"r2scan": 3.84, "hse06": 4.901, "dielectric_dependent_pbe0": 6.175, "dielectric_dependent_pbe0_with_vibrations": 6.03}, "cations": {"Nb": {"anions_around": 5.056, "median_bond_angstrom": 1.908}, "Sr": {"anions_around": 6.667, "median_bond_angstrom": 2.567}}, "largest_force_left_ev_angstrom": 0.047, "structure_from_learned_potential": {"lattice_angstrom": [[11.979, 0.0, 0.0], [0.0, 11.979, 0.0], [0.0, 0.0, 11.979]], "sites_fractional": [["Nb", 0.4489, 0.916, 0.7035], ["O", 0.7925, 0.11, 0.3584], ["O", 0.527, 0.8403, 0.8227], ["Sr", 0.8286, 0.5674, 0.3108], ["Nb", 0.1329, 0.9616, 0.3611], ["Sr", 0.6299, 0.9247, 0.9827], ["Sr", 0.4457, 0.9739, 0.2728], ["Nb", 0.1997, 0.5371, 0.8715], ["O", 0.6528, 0.5441, 0.886], ["O", 0.2081, 0.8129, 0.2489], ["O", 0.0209, 0.7047, 0.1028], ["Sr", 0.5378, 0.6821, 0.4825], ["O", 0.4345, 0.8197, 0.586], ["O", 0.0023, 0.6713, 0.354], ["O", 0.8841, 0.31, 0.477], ["Sr", 0.8662, 0.4551, 0.8771], ["Sr", 0.1193, 0.8879, 0.0784], ["O", 0.3398, 0.1566, 0.5628], ["Nb", 0.6601, 0.7824, 0.2245], ["Sr", 0.5517, 0.3442, 0.2521], ["O", 0.1051, 0.2611, 0.5915], ["O", 0.4298, 0.6102, 0.8332], ["O", 0.7243, 0.3967, 0.0638], ["O", 0.9509, 0.4158, 0.252], ["Sr", 0.8472, 0.0187, 0.1786], ["Nb", 0.6974, 0.0594, 0.4691], ["O", 0.832, 0.2214, 0.1624], ["O", 0.1654, 0.6522, 0.7776], ["Sr", 0.2176, 0.7686, 0.633], ["Nb", 0.6565, 0.534, 0.0503], ["Nb", 0.152, 0.6973, 0.3403], ["O", 0.5242, 0.2771, 0.4436], ["O", 0.1366, 0.8313, 0.4548], ["O", 0.6343, 0.6774, 0.6989], ["Nb", 0.7492, 0.2313, 0.007], ["Nb", 0.4508, 0.1602, 0.0595], ["O", 0.8017, 0.4803, 0.6882], ["Nb", 0.5583, 0.6771, 0.8498], ["O", 0.0932, 0.0549, 0.4788], ["O", 0.892, 0.7233, 0.6365], ["Nb", 0.8732, 0.2936, 0.2985], ["O", 0.2222, 0.5746, 0.2644], ["O", 0.7891, 0.8079, 0.0872], ["O", 0.3996, 0.224, 0.9345], ["O", 0.0055, 0.9342, 0.2815], ["Sr", 0.1483, 0.0711, 0.6937], ["Sr", 0.2046, 0.2354, 0.2756], ["O", 0.739, 0.3762, 0.33], ["O", 0.8676, 0.6805, 0.8509], ["O", 0.302, 0.9372, 0.7359], ["O", 0.121, 0.1569, 0.8736], ["O", 0.1295, 0.2913, 0.0938], ["Sr", 0.0851, 0.4973, 0.1179], ["O", 0.5454, 0.0469, 0.4339], ["O", 0.5145, 0.4781, 0.0669], ["Sr", 0.3969, 0.6307, 0.1402], ["Nb", 0.928, 0.824, 0.7794], ["O", 0.5759, 0.7108, 0.0063], ["O", 0.2857, 0.4273, 0.8037], ["O", 0.6442, 0.9336, 0.1895], ["O", 0.7577, 0.7729, 0.3384], ["O", 0.7269, 0.5914, 0.5018], ["O", 0.7603, 0.0787, 0.9804], ["O", 0.261, 0.3773, 0.4117], ["O", 0.0082, 0.2043, 0.3418], ["O", 0.7016, 0.2773, 0.8681], ["Sr", 0.2861, 0.3507, 0.6205], ["O", 0.5255, 0.0462, 0.6758], ["Nb", 0.049, 0.1983, 0.9991], ["Nb", 0.4896, 0.1837, 0.5629], ["O", 0.0627, 0.4777, 0.9153], ["Nb", 0.8963, 0.7189, 0.0149], ["O", 0.4105, 0.5207, 0.5338], ["Nb", 0.3293, 0.5125, 0.4038], ["O", 0.4485, 0.5212, 0.3053], ["O", 0.516, 0.7711, 0.2863], ["O", 0.3934, 0.2102, 0.1941], ["Sr", 0.6961, 0.3687, 0.5329], ["O", 0.9233, 0.1151, 0.6188], ["O", 0.9838, 0.8421, 0.9295], ["Sr", 0.7712, 0.1082, 0.752], ["O", 0.5996, 0.2096, 0.0836], ["O", 0.8075, 0.9129, 0.787], ["O", 0.7486, 0.9313, 0.5298], ["O", 0.8369, 0.5774, 0.0457], ["O", 0.6668, 0.6161, 0.1899], ["O", 0.4943, 0.2968, 0.6686], ["O", 0.0416, 0.8851, 0.694], ["Nb", 0.7727, 0.622, 0.6459], ["O", 0.0267, 0.0661, 0.0754], ["O", 0.6824, 0.1704, 0.5794], ["Nb", 0.9927, 0.1995, 0.5117], ["O", 0.2414, 0.6436, 0.4642], ["O", 0.2449, 0.0337, 0.2834], ["Sr", 0.9155, 0.8386, 0.4681], ["O", 0.2508, 0.5813, 0.0124], ["O", 0.4497, 0.005, 0.0594], ["Sr", 0.4838, 0.3861, 0.8537], ["O", 0.9087, 0.2642, 0.9529]]}, "structure_after_r2scan": {"lattice_angstrom": [[11.452, -0.486, -0.17], [-0.486, 12.169, -0.46], [-0.17, -0.46, 12.058]], "sites_fractional": [["Nb", 0.4477, 0.9058, 0.7166], ["O", 0.7981, 0.0512, 0.3762], ["O", 0.5236, 0.8236, 0.8272], ["Sr", 0.8299, 0.5765, 0.3287], ["Nb", 0.1447, 0.96, 0.3546], ["Sr", 0.6085, 0.9208, 0.9982], ["Sr", 0.442, 0.9488, 0.2745], ["Nb", 0.2086, 0.5244, 0.8616], ["O", 0.654, 0.5349, 0.8869], ["O", 0.2425, 0.834, 0.2676], ["O", 0.0556, 0.7267, 0.0668], ["Sr", 0.567, 0.7137, 0.4978], ["O", 0.4191, 0.8153, 0.5899], ["O", 0.019, 0.6606, 0.2915], ["O", 0.8685, 0.2933, 0.4772], ["Sr", 0.8607, 0.4333, 0.8722], ["Sr", 0.1577, 0.9172, 0.0711], ["O", 0.3281, 0.1482, 0.5734], ["Nb", 0.6787, 0.7828, 0.2278], ["Sr", 0.5384, 0.343, 0.2462], ["O", 0.0841, 0.2392, 0.5915], ["O", 0.4253, 0.5897, 0.8314], ["O", 0.7377, 0.3979, 0.0729], ["O", 0.9613, 0.4234, 0.2691], ["Sr", 0.8676, 0.0281, 0.1837], ["Nb", 0.6947, 0.0409, 0.4885], ["O", 0.8098, 0.2195, 0.1785], ["O", 0.1781, 0.6283, 0.7645], ["Sr", 0.193, 0.7618, 0.6342], ["Nb", 0.6695, 0.5258, 0.0482], ["Nb", 0.1661, 0.7083, 0.3363], ["O", 0.4985, 0.267, 0.4321], ["O", 0.1249, 0.8328, 0.4501], ["O", 0.6441, 0.6711, 0.7101], ["Nb", 0.7417, 0.2245, 0.0179], ["Nb", 0.4251, 0.1442, 0.0481], ["O", 0.818, 0.4859, 0.6897], ["Nb", 0.5603, 0.6659, 0.8532], ["O", 0.0605, 0.04, 0.4641], ["O", 0.9167, 0.7366, 0.6418], ["Nb", 0.8692, 0.3077, 0.3091], ["O", 0.2459, 0.5954, 0.2569], ["O", 0.8092, 0.8095, 0.0997], ["O", 0.3949, 0.1821, 0.9101], ["O", 0.037, 0.9369, 0.2419], ["Sr", 0.1821, 0.0857, 0.7058], ["Sr", 0.1858, 0.2376, 0.262], ["O", 0.7334, 0.3859, 0.3394], ["O", 0.8645, 0.7021, 0.8422], ["O", 0.299, 0.927, 0.7553], ["O", 0.1258, 0.1781, 0.8721], ["O", 0.1402, 0.3305, 0.0914], ["Sr", 0.0807, 0.5232, 0.1117], ["O", 0.5349, 0.043, 0.4414], ["O", 0.5199, 0.4624, 0.0599], ["Sr", 0.415, 0.6174, 0.1393], ["Nb", 0.9317, 0.8506, 0.7863], ["O", 0.5802, 0.7084, 0.0093], ["O", 0.2802, 0.4037, 0.7946], ["O", 0.6478, 0.9266, 0.1933], ["O", 0.7771, 0.7815, 0.347], ["O", 0.7411, 0.5977, 0.5178], ["O", 0.7504, 0.0753, 0.9809], ["O", 0.2464, 0.3874, 0.4028], ["O", 0.9893, 0.1984, 0.3366], ["O", 0.6878, 0.2679, 0.8821], ["Sr", 0.2867, 0.3551, 0.6001], ["O", 0.5276, 0.0394, 0.6958], ["Nb", 0.061, 0.2206, 0.0004], ["Nb", 0.485, 0.1809, 0.5502], ["O", 0.0622, 0.4677, 0.9048], ["Nb", 0.9102, 0.732, 0.0074], ["O", 0.4168, 0.5389, 0.5249], ["Nb", 0.3274, 0.522, 0.3963], ["O", 0.4503, 0.5102, 0.2996], ["O", 0.5296, 0.7616, 0.2885], ["O", 0.3615, 0.2281, 0.1578], ["Sr", 0.6865, 0.3767, 0.5388], ["O", 0.8668, 0.0859, 0.5877], ["O", 0.9858, 0.8754, 0.9375], ["Sr", 0.7354, 0.1041, 0.7574], ["O", 0.5832, 0.1946, 0.0852], ["O", 0.8045, 0.9241, 0.7776], ["O", 0.6968, 0.904, 0.5411], ["O", 0.8538, 0.5854, 0.0286], ["O", 0.6821, 0.6186, 0.1859], ["O", 0.5028, 0.3054, 0.6554], ["O", 0.046, 0.9159, 0.7007], ["Nb", 0.7927, 0.6275, 0.6653], ["O", 0.0636, 0.1028, 0.0895], ["O", 0.6673, 0.1747, 0.5807], ["Nb", 0.9676, 0.1743, 0.5004], ["O", 0.2255, 0.6416, 0.4631], ["O", 0.263, 0.0553, 0.3104], ["Sr", 0.9122, 0.8842, 0.508], ["O", 0.2609, 0.579, 0.0042], ["O", 0.4032, 0.9905, 0.0676], ["Sr", 0.4783, 0.363, 0.8533], ["O", 0.9051, 0.263, 0.9697]]}, "run_times": ["r²SCAN and HSE06 on the channel's crystal in our DFT code (8 atoms): 26 s on 16 vCPUs (Intel Xeon).", "melt and quench of the insulator on the channel with PET-MAD, 10 runs (214 atoms): 796 to 1,332 s each on 16 vCPUs (AMD EPYC, Intel Xeon).", "r²SCAN relaxation of the stack in our DFT code, 10 runs (214 atoms): 146 to 898 s each on 16 vCPUs (AMD EPYC, Intel Xeon).", "melt, quench and vibrations of the glass with PET-MAD, on its energy's gradient, 6 runs (99 atoms): 1,878 to 2,005 s each on 4 vCPUs (Intel Xeon).", "r²SCAN relaxation of the glass in our DFT code, 6 runs (99 atoms): 214 to 676 s each on 16 vCPUs (AMD EPYC).", "levels of the glass in our DFT code, once with HSE06 and twice with dielectric-dependent PBE0, 6 runs (99 atoms): 211 to 441 s each on 16 vCPUs (AMD EPYC, Intel Xeon)."]}